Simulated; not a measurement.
{"material": "amorphous SiO₂/largely crystalline HfO₂ with an oxide layer of 75% Mo and 25% Dy", "family": "dipole layers between amorphous silica and largely crystalline hafnia", "design": {"dopant": "Mo", "codopant": "Dy", "share": 25}, "added_cations_1e14_per_cm2": {"Dy": 1.81, "Mo": 5.44}, "method": "Learned potentials made this structure. NEP89 quenched the two films, and PET-MAD relaxed them, and then, with every mass set to 25 u, melted the middle of the stack at 5000 K, held it at 3200 K for 4.5 ps, cooled it to 1400 K in 9 ps and then to 100 K, and relaxed it. r²SCAN in our DFT code at 500 eV (PAW, Γ point, dipole correction) then relaxed it for up to 12 steps, towards 0.12 eV/Å. Atoms tagged 0 stayed where the potentials put them, and those tagged 2 moved as one body. The undoped stacks' and crystalline oxides' values were calculated beforehand in our DFT code, with the same PAW files. A threshold shift is the vacuum step of a blank, which is the same stack with a layer of HfO₂, less this stack's. The learned potential is poor for open 4f shells, so it melted Y in place of Dy, and only the DFT relaxation tells the two apart. There Dy is trivalent, with its 4f electrons held in the core, so their levels are left out of the gap.", "check_against_measurements": "This method missed its check: for six elements, differences between mean shifts were 0.32 V off, where 0.25 was allowed and predicting no change gives 0.44. That supports a large change's direction, and not its size. The other quantities are unchecked. Measured with Dy alone, in other stacks: about −0.25 V from a 1 nm cap, of which an unknown share reached the interface (Van Elshocht et al., Journal of Vacuum Science and Technology B 27, 209, 2009). No measured shift was compared for Mo.", "limits": "There is no silicon channel, gate metal or fixed charge, and the layer was put at the interface by hand. The potentials have no explicit long-range electrostatics. PET-MAD's energies favour large dipoles more than r²SCAN's do, so it probably exaggerates differences between layers. The slab's free faces can set its gap. The melt's height is fixed by an assumed volume for each oxide, which the added thickness mostly repeats.", "note": "This is one small glass. Its step scatters from glass to glass by 0.6 to 1.2 V, depending on the layer, so only the mean of many is a prediction. A state's shares are as our DFT code divides it among the atoms, and another division would give other shares.", "caution": "Some of these results are doubtful; see the notes after them.", "zero_of_the_shifts": "The blank only adds HfO₂ to HfO₂, which should shift nothing, yet its vacuum step lies 0.26 ± 0.05 V from that of the stack with no layer, for an unknown cause. So the zero of these shifts is unsure by about that much, and those from the blank were mostly more negative than the measured ones. This layer's mean shift is negative from the blank and positive from the stack with no layer, so the calculation doesn't show which way it moves a threshold.", "threshold_shift_of_all_cells_V": {"mean": -0.153, "standard_error": 0.077, "cells": 123, "mean_from_the_stack_with_no_layer": 0.105}, "r2SCAN": {"vacuum_step_hafnia_less_silica_eV": -1.586, "slab_gap_eV": 2.405, "highest_filled_state_shares": {"O": 0.95, "Si": 0.0, "Hf": 0.05, "Mo": 0.0, "Dy": 0.0}, "lowest_empty_state_shares": {"O": 0.41, "Si": 0.01, "Hf": 0.02, "Mo": 0.56, "Dy": 0.0}, "threshold_shift_V": -0.191, "largest_force_left_eV_per_angstrom": 0.11, "dopants": {"Dy": {"effective_coordination_number": 4.7, "oxygen_bond_angstrom": 2.24, "share_of_its_oxygens_on_Si": 0.0, "share_of_its_oxygens_on_Hf": 0.6}, "Mo": {"effective_coordination_number": 4.14, "oxygen_bond_angstrom": 1.791, "share_of_its_oxygens_on_Si": 0.32, "share_of_its_oxygens_on_Hf": 0.28}}, "Si_O_Si_bridges": 44, "oxygens_on_one_Si": 8, "O_O_bonds": 0}, "structure_from_the_learned_potentials": {"cell_angstrom": [10.5, 10.5, 31.0], "elements": "O O Si O Si Si Si O O O O Si O O O O O O O Si O Si O Si O Si Si O O Si O Si O O O O O Si O O Si O Si Si O O Si O O O O Si Si O O O Si O Si O O O O O O O O Si O Si Si O O O O O Hf O O Hf Hf Hf O O Hf O O O O O Hf O O Hf Hf Hf Hf O O O O O Hf O Hf O O O Hf O O O O O O O Hf Hf Hf Hf Hf O Hf Hf O O O O O O Hf O O Hf O O O Hf O O Hf O O O O O Mo O O Dy O Mo O O O O O Mo O Mo O O O O O Dy Mo O O O O O Mo", "tags": "10101110010010010110101010010010010000111011101000000100111001110110001011212111111121122221121212111121122121122222111111212111111121111221111111111111111111111111111111111", "positions_angstrom": [[3.443, 1.416, 10.122], [4.858, 1.587, 7.715], [4.988, 6.879, 9.562], [4.294, 5.002, 6.793], [10.258, 2.431, 11.97], [2.751, 2.165, 11.392], [1.444, 8.627, 13.792], [9.667, 4.363, 6.198], [8.791, 8.791, 8.341], [1.174, 1.842, 11.463], [9.619, 6.216, 7.861], [8.195, 3.984, 6.819], [7.705, 5.591, 16.57], [8.882, 0.385, 5.246], [7.023, 5.058, 6.462], [9.736, 3.369, 10.731], [2.601, 3.229, 5.982], [3.457, 1.588, 12.712], [7.41, 2.228, 10.44], [2.325, 1.642, 6.083], [0.878, 8.063, 12.393], [7.65, 1.052, 6.092], [1.864, 10.17, 13.579], [9.894, 7.629, 8.598], [2.818, 6.294, 16.522], [5.708, 5.776, 7.05], [1.197, 8.036, 6.322], [9.762, 5.935, 12.185], [0.794, 8.129, 7.919], [0.125, 5.529, 6.767], [5.735, 8.143, 10.225], [8.999, 10.402, 8.347], [2.305, 1.253, 7.686], [10.403, 0.936, 15.079], [0.942, 1.291, 5.34], [7.701, 0.554, 7.644], [5.988, 5.991, 8.638], [3.509, 1.893, 8.592], [7.21, 10.09, 11.23], [7.704, 7.435, 11.741], [3.08, 5.326, 11.491], [0.524, 9.231, 5.469], [6.612, 8.601, 11.483], [3.019, 0.704, 13.973], [10.414, 3.154, 13.414], [8.339, 3.732, 8.415], [0.39, 6.846, 11.459], [3.242, 3.494, 8.602], [4.696, 9.592, 7.158], [5.389, 7.23, 6.389], [7.774, 2.646, 6.04], [4.857, 0.524, 6.457], [4.173, 8.086, 7.066], [7.685, 4.91, 10.809], [3.883, 7.493, 8.56], [3.593, 0.827, 5.474], [8.268, 3.581, 10.043], [0.184, 8.562, 14.854], [8.164, 5.906, 12.004], [1.544, 5.079, 7.427], [6.196, 0.616, 5.559], [9.126, 1.27, 12.2], [3.022, 3.737, 11.334], [10.149, 7.456, 10.165], [0.556, 6.672, 5.701], [9.226, 0.435, 9.822], [1.658, 5.948, 11.033], [10.387, 0.167, 5.826], [2.803, 8.039, 6.206], [2.924, 4.26, 7.197], [8.162, 0.863, 10.965], [10.269, 0.291, 7.437], [4.956, 2.825, 22.346], [7.238, 2.997, 21.309], [6.003, 4.511, 23.93], [9.58, 1.949, 17.357], [1.728, 6.257, 24.907], [4.994, 6.294, 22.482], [5.798, 1.311, 20.096], [1.843, 6.329, 21.074], [7.192, 5.778, 18.802], [4.024, 5.992, 18.121], [5.776, 7.013, 17.733], [8.418, 7.902, 22.888], [9.413, 1.008, 24.684], [4.958, 9.392, 18.998], [7.599, 0.247, 18.583], [6.001, 1.01, 23.937], [8.199, 2.758, 25.031], [3.057, 8.009, 24.868], [6.891, 6.263, 23.312], [0.229, 9.949, 17.511], [9.148, 5.009, 19.008], [1.728, 9.754, 24.91], [3.971, 8.039, 22.999], [6.891, 2.759, 23.312], [2.008, 2.854, 20.88], [8.197, 6.252, 25.027], [4.933, 9.76, 22.567], [7.771, 5.964, 20.978], [2.261, 6.03, 19.122], [2.922, 8.067, 21.186], [9.415, 4.509, 24.672], [3.162, 4.089, 15.084], [6.618, 8.987, 18.076], [3.053, 1.006, 24.858], [10.476, 2.75, 23.968], [0.755, 1.281, 21.163], [6.891, 9.76, 23.315], [8.481, 4.47, 22.92], [2.497, 6.263, 23.063], [8.196, 9.754, 25.037], [10.475, 6.256, 23.971], [10.475, 9.754, 23.98], [6.0, 8.01, 23.938], [0.688, 4.504, 25.744], [3.998, 4.571, 23.088], [4.007, 1.006, 23.072], [0.066, 1.15, 18.921], [9.029, 4.187, 20.873], [5.414, 3.37, 20.199], [9.15, 2.265, 19.972], [9.413, 8.009, 24.68], [8.841, 8.183, 20.844], [3.055, 4.51, 24.856], [5.322, 5.38, 19.641], [5.224, 5.728, 15.196], [1.955, 10.376, 19.26], [8.291, 1.024, 22.839], [3.666, 2.649, 19.681], [3.941, 0.539, 19.334], [1.001, 5.726, 14.448], [0.688, 1.009, 25.754], [7.758, 0.918, 20.556], [1.155, 2.857, 18.986], [4.361, 10.37, 14.354], [0.321, 7.738, 21.078], [1.727, 2.755, 24.905], [0.687, 8.003, 25.752], [9.746, 9.978, 20.281], [1.417, 9.848, 21.112], [0.523, 4.532, 21.105], [3.19, 0.778, 21.238], [2.527, 2.759, 23.033], [4.043, 1.407, 17.465], [5.572, 2.628, 15.658], [10.036, 2.586, 15.212], [7.92, 7.747, 19.101], [0.034, 7.08, 17.364], [7.464, 2.102, 17.239], [4.009, 4.108, 17.484], [3.955, 2.744, 16.225], [7.531, 5.396, 13.447], [8.286, 2.881, 15.308], [0.588, 3.716, 16.157], [7.14, 0.231, 14.071], [3.17, 4.616, 21.244], [6.882, 6.065, 15.062], [2.696, 7.808, 14.38], [10.114, 8.603, 16.607], [3.434, 5.705, 13.011], [7.328, 9.549, 21.308], [2.718, 1.624, 15.255], [8.394, 8.778, 16.668], [2.384, 9.765, 23.046], [0.585, 4.858, 17.991], [2.645, 5.857, 14.718], [4.294, 5.924, 10.63], [5.693, 8.687, 12.815], [6.794, 3.634, 18.654], [5.971, 9.673, 16.279], [7.0, 7.803, 14.802], [5.989, 9.593, 14.468]]}, "structure_after_r2SCAN": {"cell_angstrom": [10.5, 10.5, 31.0], "elements": "O O Si O Si Si Si O O O O Si O O O O O O O Si O Si O Si O Si Si O O Si O Si O O O O O Si O O Si O Si Si O O Si O O O O Si Si O O O Si O Si O O O O O O O O Si O Si Si O O O O O Hf O O Hf Hf Hf O O Hf O O O O O Hf O O Hf Hf Hf Hf O O O O O Hf O Hf O O O Hf O O O O O O O Hf Hf Hf Hf Hf O Hf Hf O O O O O O Hf O O Hf O O O Hf O O Hf O O O O O Mo O O Dy O Mo O O O O O Mo O Mo O O O O O Dy Mo O O O O O Mo", "tags": "10101110010010010110101010010010010000111011101000000100111001110110001011212111111121122221121212111121122121122222111111212111111121111221111111111111111111111111111111111", "positions_angstrom": [[3.421, 1.424, 10.124], [4.858, 1.587, 7.715], [4.976, 6.862, 9.57], [4.294, 5.002, 6.793], [10.232, 2.399, 12.018], [2.737, 2.152, 11.414], [1.412, 8.634, 13.858], [9.667, 4.363, 6.198], [8.791, 8.791, 8.341], [1.162, 1.823, 11.536], [9.619, 6.216, 7.861], [8.195, 3.984, 6.819], [7.639, 5.572, 16.661], [8.882, 0.385, 5.246], [7.023, 5.058, 6.462], [9.728, 3.33, 10.761], [2.601, 3.229, 5.982], [3.475, 1.543, 12.704], [7.41, 2.201, 10.44], [2.325, 1.642, 6.083], [0.779, 8.089, 12.474], [7.65, 1.052, 6.092], [1.84, 10.177, 13.644], [9.894, 7.629, 8.598], [2.921, 6.373, 16.552], [5.708, 5.776, 7.05], [1.197, 8.036, 6.322], [9.769, 5.914, 12.182], [0.794, 8.129, 7.919], [0.125, 5.529, 6.767], [5.717, 8.111, 10.266], [8.999, 10.402, 8.347], [2.305, 1.253, 7.686], [10.341, 0.93, 15.238], [0.942, 1.291, 5.34], [7.701, 0.554, 7.644], [5.988, 5.991, 8.638], [3.509, 1.893, 8.592], [7.214, 10.051, 11.236], [7.68, 7.396, 11.789], [3.075, 5.321, 11.53], [0.524, 9.231, 5.469], [6.601, 8.574, 11.52], [3.019, 0.704, 13.994], [10.335, 3.108, 13.48], [8.339, 3.732, 8.415], [0.374, 6.876, 11.491], [3.242, 3.494, 8.602], [4.696, 9.592, 7.158], [5.389, 7.23, 6.389], [7.774, 2.646, 6.04], [4.857, 0.524, 6.457], [4.173, 8.086, 7.066], [7.687, 4.881, 10.833], [3.883, 7.493, 8.56], [3.593, 0.827, 5.474], [8.269, 3.557, 10.051], [0.216, 8.56, 14.994], [8.167, 5.871, 12.038], [1.544, 5.079, 7.427], [6.196, 0.616, 5.559], [9.108, 1.226, 12.216], [2.967, 3.734, 11.36], [10.16, 7.468, 10.169], [0.556, 6.672, 5.701], [9.227, 0.423, 9.826], [1.677, 6.012, 11.103], [10.387, 0.167, 5.826], [2.803, 8.039, 6.206], [2.924, 4.26, 7.197], [8.156, 0.831, 10.97], [10.269, 0.291, 7.437], [4.782, 2.773, 22.491], [7.069, 2.95, 21.461], [5.818, 4.464, 24.085], [9.524, 2.006, 17.511], [1.543, 6.21, 25.062], [4.816, 6.247, 22.641], [5.663, 1.293, 20.15], [1.676, 6.281, 21.205], [7.04, 5.759, 18.954], [3.867, 5.989, 18.277], [5.668, 6.97, 17.884], [8.232, 7.86, 23.048], [9.228, 0.961, 24.84], [4.84, 9.404, 19.031], [7.512, 0.206, 18.695], [5.816, 0.963, 24.092], [8.014, 2.711, 25.186], [2.873, 7.962, 25.023], [6.706, 6.216, 23.467], [0.052, 9.897, 17.677], [9.001, 4.974, 19.172], [1.543, 9.707, 25.065], [3.788, 7.99, 23.161], [6.707, 2.712, 23.467], [1.852, 2.812, 21.041], [8.012, 6.206, 25.182], [4.757, 9.708, 22.733], [7.606, 5.924, 21.134], [2.076, 5.962, 19.236], [2.76, 8.011, 21.326], [9.23, 4.462, 24.827], [3.145, 4.116, 15.212], [6.515, 8.948, 18.159], [2.869, 0.96, 25.013], [10.292, 2.704, 24.123], [0.613, 1.232, 21.324], [6.707, 9.714, 23.47], [8.298, 4.42, 23.074], [2.316, 6.218, 23.214], [8.012, 9.708, 25.193], [10.291, 6.209, 24.126], [10.29, 9.707, 24.135], [5.816, 7.963, 24.094], [0.503, 4.457, 25.9], [3.816, 4.526, 23.248], [3.826, 0.955, 23.227], [-0.071, 1.104, 19.073], [8.86, 4.142, 21.023], [5.26, 3.338, 20.342], [8.998, 2.216, 20.121], [9.228, 7.962, 24.835], [8.674, 8.146, 21.006], [2.871, 4.463, 25.012], [5.169, 5.342, 19.786], [5.247, 5.653, 15.181], [1.79, 10.318, 19.415], [8.106, 0.985, 22.998], [3.513, 2.603, 19.852], [3.776, 0.507, 19.452], [1.026, 5.723, 14.539], [0.503, 0.962, 25.909], [7.595, 0.872, 20.69], [1.018, 2.811, 19.16], [4.356, 10.38, 14.418], [0.151, 7.686, 21.248], [1.542, 2.709, 25.06], [0.502, 7.956, 25.907], [9.588, 9.935, 20.469], [1.252, 9.785, 21.266], [0.353, 4.485, 21.27], [3.056, 0.703, 21.378], [2.357, 2.715, 23.193], [3.684, 1.397, 17.598], [5.479, 2.568, 15.96], [9.97, 2.579, 15.295], [7.79, 7.724, 19.255], [0.015, 7.004, 17.469], [7.405, 2.106, 17.4], [3.831, 4.101, 17.636], [3.816, 2.732, 16.377], [7.589, 5.355, 13.498], [8.219, 2.852, 15.435], [0.524, 3.705, 16.236], [7.145, 0.189, 14.148], [3.007, 4.579, 21.397], [6.895, 6.019, 15.107], [2.695, 7.807, 14.365], [10.064, 8.525, 16.726], [3.456, 5.652, 13.059], [7.156, 9.518, 21.462], [2.681, 1.67, 15.229], [8.337, 8.609, 16.776], [2.211, 9.715, 23.203], [0.405, 4.742, 18.141], [2.677, 5.87, 14.769], [4.275, 5.897, 10.629], [5.687, 8.696, 12.852], [6.668, 3.622, 18.796], [5.955, 9.618, 16.342], [6.948, 7.766, 14.844], [5.972, 9.566, 14.524]]}, "notes_on_the_results": {"known_limit": "Where our DFT code holds a lanthanide's 4f shell in the core, it uses pslibrary's PAW files with an added f projector. That projector was set by agreement with VASP, so a repeat in VASP isn't wholly independent. "}, "run_times": ["melt and quench of 2 cells with the learned potential PET-MAD, 64 runs (173 atoms): 3,286 to 8,444 s each on 4 vCPUs (AMD EPYC, Intel Xeon).", "r²SCAN relaxation in our DFT code, 126 runs (173 atoms): 131 to 970 s each on 16 vCPUs (AMD EPYC, Intel Xeon).", "HSE06 single point in our DFT code, 4 runs (173 atoms): 811 to 1,374 s each on 16 vCPUs (AMD EPYC, Intel Xeon)."]}